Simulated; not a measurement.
{"material": "amorphous SiO₂/largely crystalline HfO₂ with an oxide layer of 75% Sr and 25% Ti", "family": "dipole layers between amorphous silica and largely crystalline hafnia", "design": {"dopant": "Ti", "codopant": "Sr", "share": 75}, "added_cations_1e14_per_cm2": {"Sr": 5.44, "Ti": 1.81}, "method": "Learned potentials made this structure. NEP89 quenched the two films, and PET-MAD relaxed them, and then, with every mass set to 25 u, melted the middle of the stack at 5000 K, held it at 3200 K for 4.5 ps, cooled it to 1400 K in 9 ps and then to 100 K, and relaxed it. r²SCAN at 500 eV (PAW, Γ point, dipole correction) then relaxed it for up to 12 steps, towards 0.12 eV/Å. Atoms tagged 0 stayed where the potentials put them, and those tagged 2 moved as one body. The undoped stacks' and crystalline oxides' values were calculated beforehand in the DFT code, with the same PAW files. A threshold shift is the vacuum step of a blank, which is the same stack with a layer of HfO₂, less this stack's.", "check_against_measurements": "This method missed its check: for six elements, differences between mean shifts were 0.32 V off, where 0.25 was allowed and predicting no change gives 0.44. That supports a large change's direction, and not its size. The other quantities are unchecked. Measured with Sr alone, in other stacks: the most negative of five caps of unknown dose (Kirsch et al., Applied Physics Letters, 2008), whose shifts were 0.25 to 0.6 V in size (Sivasubramani et al., VLSI Symposium 2007). Measured with Ti alone, in other stacks: about +0.25 V for 1 nm of its oxide (Maeng et al., Applied Physics Letters 96, 082905, 2010).", "limits": "There is no silicon channel, gate metal or fixed charge, and the layer was put at the interface by hand. The potentials have no explicit long-range electrostatics. PET-MAD's energies favour large dipoles more than r²SCAN's do, so it probably exaggerates differences between layers. The slab's free faces can set its gap. The melt's height is fixed by an assumed volume for each oxide, which the added thickness mostly repeats.", "note": "This is one small glass. Its step scatters from glass to glass by 0.6 to 1.2 V, depending on the layer, so only the mean of many is a prediction. A state's shares are as the DFT code divides it among the atoms, and another division would give other shares.", "zero_of_the_shifts": "The blank only adds HfO₂ to HfO₂, which should shift nothing, yet its vacuum step lies 0.26 ± 0.05 V from that of the stack with no layer, for an unknown cause. So the zero of these shifts is unsure by about that much, and those from the blank were mostly more negative than the measured ones.", "threshold_shift_of_all_cells_V": {"mean": -0.927, "standard_error": 0.08, "cells": 128, "mean_from_the_stack_with_no_layer": -0.662}, "r2SCAN": {"vacuum_step_hafnia_less_silica_eV": 0.69, "slab_gap_eV": 3.576, "highest_filled_state_shares": {"O": 0.95, "Si": 0.0, "Hf": 0.05, "Sr": 0.0, "Ti": 0.0}, "lowest_empty_state_shares": {"O": 0.69, "Si": 0.25, "Hf": 0.0, "Sr": 0.05, "Ti": 0.0}, "threshold_shift_V": -2.261, "largest_force_left_eV_per_angstrom": 0.102, "dopants": {"Sr": {"effective_coordination_number": 4.63, "oxygen_bond_angstrom": 2.494, "share_of_its_oxygens_on_Si": 0.57, "share_of_its_oxygens_on_Hf": 0.39}, "Ti": {"effective_coordination_number": 4.38, "oxygen_bond_angstrom": 1.869, "share_of_its_oxygens_on_Si": 0.2, "share_of_its_oxygens_on_Hf": 0.7}}, "Si_O_Si_bridges": 44, "oxygens_on_one_Si": 8, "O_O_bonds": 0}, "structure_from_the_learned_potentials": {"cell_angstrom": [10.5, 10.5, 29.0], "elements": "O Si Si O O Si Si O O Si O O O O O O Si Si O O O O O Si O O O O O Si O O Si Si Si O O O O O Si O Si O O Si O Si O O O O O O Si Si Si O Si O Si O O O O O Si Si Si O O O O O O O Hf O O Hf Hf O Hf O Hf O O Hf O O O Hf O O Hf O Hf O O Hf O O O O Hf O O O Hf Hf O O O Hf O Hf O Hf O O O Hf O Hf O Hf O O O Hf O O Hf O O Hf O Hf O O O Hf O O O Sr O O Sr O Ti Sr Sr O O O Sr O Ti O Sr O", "tags": "011101101001001000001100111100000101100011010011010001100011010011011000122121121211212112122221111211222212211222212111211221121211122122112122111111111111111111", "positions_angstrom": [[3.617, 1.126, 7.396], [9.943, 2.355, 13.151], [7.483, 0.814, 11.874], [7.667, 9.75, 12.274], [2.63, 7.328, 5.57], [6.756, 4.854, 11.062], [0.652, 0.159, 11.469], [6.095, 4.151, 5.807], [8.95, 7.978, 13.64], [1.507, 3.139, 6.192], [9.418, 0.23, 6.024], [1.842, 7.908, 10.042], [2.141, 4.634, 5.953], [0.182, 6.115, 6.015], [6.104, 3.451, 10.285], [10.441, 2.784, 5.86], [6.279, 2.517, 5.997], [1.749, 6.162, 6.346], [7.219, 9.412, 6.875], [8.988, 1.961, 7.946], [5.499, 0.435, 14.735], [8.405, 1.754, 12.83], [2.459, 2.173, 5.296], [8.832, 9.543, 6.976], [3.676, 1.79, 13.345], [4.398, 8.449, 10.97], [8.456, 7.689, 10.893], [2.259, 7.681, 12.438], [9.32, 8.074, 6.58], [2.61, 7.685, 8.665], [4.846, 8.746, 6.336], [6.202, 2.205, 7.596], [6.778, 5.261, 6.797], [8.866, 8.631, 12.196], [9.443, 6.507, 6.951], [0.032, 1.023, 10.163], [7.925, 1.004, 10.28], [1.699, 2.822, 7.787], [9.465, 6.393, 8.583], [7.808, 2.2, 5.545], [1.695, 6.711, 11.206], [5.89, 6.198, 10.617], [3.26, 8.761, 6.113], [0.116, 6.27, 10.984], [5.09, 1.649, 5.28], [9.194, 1.832, 6.322], [2.73, 2.066, 9.966], [3.179, 8.967, 11.938], [9.324, 9.931, 8.475], [8.288, 5.097, 10.519], [3.969, 6.852, 8.979], [2.619, 8.9, 7.591], [6.53, 4.688, 8.297], [10.222, 9.363, 11.665], [4.782, 0.655, 13.315], [3.077, 2.262, 8.423], [6.088, 8.315, 7.243], [6.265, 6.781, 6.752], [9.187, 6.424, 10.214], [0.485, 1.064, 12.83], [3.602, 1.123, 5.765], [4.035, 9.672, 13.131], [8.343, 5.433, 6.452], [1.749, 6.509, 7.953], [5.89, 1.061, 12.136], [0.46, 5.396, 15.529], [5.746, 3.326, 8.674], [9.166, 0.865, 9.228], [5.135, 7.441, 9.933], [5.972, 8.356, 8.875], [3.092, 10.142, 5.263], [4.138, 3.494, 8.523], [9.361, 9.609, 19.897], [0.224, 7.885, 21.714], [0.273, 9.636, 23.669], [9.442, 3.845, 17.523], [1.639, 9.634, 22.194], [1.971, 2.86, 16.278], [6.643, 2.706, 20.079], [6.888, 2.627, 22.212], [10.408, 7.842, 19.584], [5.476, 0.882, 21.724], [7.758, 6.295, 18.059], [1.651, 0.855, 18.226], [9.479, 4.378, 23.304], [4.085, 6.14, 20.009], [8.331, 9.632, 23.734], [10.491, 4.316, 19.575], [1.333, 6.089, 20.115], [7.999, 4.377, 21.925], [6.54, 7.924, 18.089], [6.887, 6.128, 22.212], [3.074, 9.632, 23.728], [8.333, 6.132, 23.734], [1.638, 2.633, 22.191], [6.67, 0.918, 18.36], [5.196, 7.909, 19.596], [4.101, 2.616, 19.784], [9.113, 8.041, 17.886], [6.891, 9.629, 22.208], [1.346, 9.486, 19.946], [1.406, 2.682, 19.983], [5.517, 2.628, 23.684], [5.472, 4.377, 21.726], [1.637, 6.134, 22.194], [2.754, 7.884, 21.91], [7.203, 9.989, 16.459], [8.002, 7.879, 21.92], [9.478, 7.88, 23.304], [5.346, 4.417, 19.603], [6.589, 6.194, 20.023], [5.473, 7.873, 21.725], [8.332, 2.627, 23.737], [9.48, 0.881, 23.303], [5.518, 6.126, 23.684], [2.445, 9.365, 18.08], [0.222, 4.383, 21.712], [5.154, 0.928, 19.649], [1.363, 4.463, 18.074], [4.08, 9.746, 19.461], [0.275, 2.633, 23.669], [2.722, 2.675, 18.205], [6.845, 4.427, 18.185], [4.221, 4.381, 23.306], [5.517, 9.63, 23.675], [2.705, 6.073, 18.57], [9.334, 6.005, 19.424], [2.756, 0.882, 21.908], [7.741, 6.265, 16.075], [4.221, 7.88, 23.306], [3.919, 4.476, 18.068], [6.593, 9.578, 20.091], [0.07, 0.85, 19.558], [2.752, 4.386, 21.91], [0.274, 6.132, 23.67], [7.943, 2.613, 18.345], [0.227, 0.887, 21.712], [4.222, 0.88, 23.304], [10.292, 3.525, 12.177], [9.359, 2.65, 19.852], [8.004, 0.88, 21.917], [7.901, 9.661, 18.421], [3.075, 2.633, 23.721], [3.075, 6.135, 23.725], [4.324, 1.276, 17.451], [6.839, 8.255, 14.966], [2.188, 10.159, 11.395], [1.25, 7.626, 18.074], [0.055, 7.728, 15.766], [7.035, 2.417, 16.315], [0.396, 3.854, 16.24], [0.745, 3.737, 10.131], [7.748, 4.213, 14.785], [9.179, 0.846, 18.059], [3.788, 7.716, 18.01], [6.513, 4.565, 12.595], [3.966, 3.446, 11.685], [2.471, 5.329, 11.113], [6.028, 0.963, 16.464], [1.903, 9.423, 16.198], [2.039, 0.926, 14.987], [10.043, 2.732, 14.736]]}, "structure_after_r2SCAN": {"cell_angstrom": [10.5, 10.5, 29.0], "elements": "O Si Si O O Si Si O O Si O O O O O O Si Si O O O O O Si O O O O O Si O O Si Si Si O O O O O Si O Si O O Si O Si O O O O O O Si Si Si O Si O Si O O O O O Si Si Si O O O O O O O Hf O O Hf Hf O Hf O Hf O O Hf O O O Hf O O Hf O Hf O O Hf O O O O Hf O O O Hf Hf O O O Hf O Hf O Hf O O O Hf O Hf O Hf O O O Hf O O Hf O O Hf O Hf O O O Hf O O O Sr O O Sr O Ti Sr Sr O O O Sr O Ti O Sr O", "tags": "011101101001001000001100111100000101100011010011010001100011010011011000122121121211212112122221111211222212211222212111211221121211122122112122111111111111111111", "positions_angstrom": [[3.617, 1.126, 7.396], [9.913, 2.253, 13.021], [7.432, 0.751, 11.795], [7.583, 9.672, 12.112], [2.63, 7.328, 5.57], [6.754, 4.833, 11.024], [0.665, 0.157, 11.276], [6.095, 4.151, 5.807], [9.054, 7.978, 13.437], [1.507, 3.139, 6.192], [9.418, 0.23, 6.024], [1.812, 7.863, 10.025], [2.141, 4.634, 5.953], [0.182, 6.115, 6.015], [6.107, 3.434, 10.27], [10.441, 2.784, 5.86], [6.279, 2.517, 5.997], [1.749, 6.162, 6.346], [7.219, 9.412, 6.875], [8.988, 1.961, 7.946], [5.697, 0.215, 14.451], [8.393, 1.591, 12.799], [2.459, 2.173, 5.296], [8.832, 9.543, 6.976], [3.745, 1.772, 13.351], [4.375, 8.402, 10.965], [8.421, 7.673, 10.766], [2.184, 7.695, 12.418], [9.32, 8.074, 6.58], [2.61, 7.685, 8.665], [4.846, 8.746, 6.336], [6.202, 2.205, 7.596], [6.778, 5.261, 6.797], [8.851, 8.644, 12.027], [9.443, 6.507, 6.951], [0.073, 1.083, 10.019], [7.928, 1.014, 10.231], [1.699, 2.822, 7.787], [9.465, 6.393, 8.583], [7.808, 2.2, 5.545], [1.661, 6.684, 11.207], [5.894, 6.184, 10.593], [3.26, 8.761, 6.113], [0.089, 6.237, 10.988], [5.09, 1.649, 5.28], [9.194, 1.832, 6.322], [2.744, 2.064, 9.966], [3.12, 8.951, 11.865], [9.324, 9.931, 8.475], [8.276, 5.068, 10.479], [3.969, 6.852, 8.979], [2.619, 8.9, 7.591], [6.53, 4.688, 8.297], [10.15, 9.427, 11.426], [4.789, 0.594, 13.2], [3.077, 2.262, 8.423], [6.088, 8.315, 7.243], [6.265, 6.781, 6.752], [9.176, 6.388, 10.195], [0.532, 1.071, 12.615], [3.602, 1.123, 5.765], [3.921, 9.694, 13.038], [8.343, 5.433, 6.452], [1.749, 6.509, 7.953], [5.835, 1.031, 11.96], [0.648, 5.334, 14.942], [5.746, 3.326, 8.674], [9.162, 0.875, 9.198], [5.14, 7.428, 9.928], [5.972, 8.356, 8.875], [3.092, 10.142, 5.263], [4.138, 3.494, 8.523], [9.652, 9.628, 19.426], [0.486, 7.874, 21.222], [0.534, 9.625, 23.177], [9.689, 3.921, 17.116], [1.9, 9.624, 21.702], [2.272, 2.951, 15.801], [6.901, 2.699, 19.59], [7.149, 2.617, 21.72], [10.688, 7.836, 19.126], [5.738, 0.872, 21.232], [8.037, 6.284, 17.678], [1.923, 0.843, 17.645], [9.741, 4.368, 22.812], [4.363, 6.138, 19.512], [8.593, 9.621, 23.242], [10.761, 4.32, 19.11], [1.614, 6.073, 19.631], [8.26, 4.367, 21.434], [6.803, 7.936, 17.566], [7.149, 6.118, 21.72], [3.336, 9.622, 23.236], [8.595, 6.121, 23.242], [1.9, 2.623, 21.699], [6.972, 0.909, 17.92], [5.47, 7.916, 19.1], [4.357, 2.624, 19.334], [9.384, 8.02, 17.463], [7.152, 9.619, 21.716], [1.627, 9.494, 19.438], [1.678, 2.665, 19.452], [5.779, 2.617, 23.192], [5.734, 4.367, 21.234], [1.899, 6.124, 21.702], [3.015, 7.874, 21.418], [7.594, 10.04, 16.013], [8.264, 7.869, 21.428], [9.739, 7.87, 22.812], [5.597, 4.402, 19.118], [6.858, 6.208, 19.523], [5.735, 7.863, 21.233], [8.594, 2.617, 23.245], [9.741, 0.87, 22.811], [5.78, 6.116, 23.193], [2.709, 9.318, 17.593], [0.484, 4.372, 21.22], [5.416, 0.93, 19.169], [1.614, 4.503, 17.581], [4.355, 9.74, 18.941], [0.536, 2.623, 23.178], [3.026, 2.665, 17.722], [7.101, 4.418, 17.714], [4.482, 4.371, 22.814], [5.779, 9.62, 23.183], [2.982, 6.067, 18.09], [9.606, 6.007, 19.021], [3.018, 0.871, 21.416], [8.035, 6.271, 15.703], [4.482, 7.87, 22.814], [4.187, 4.462, 17.576], [6.859, 9.555, 19.598], [0.369, 0.857, 19.061], [3.014, 4.376, 21.418], [0.535, 6.121, 23.178], [8.224, 2.62, 17.915], [0.488, 0.877, 21.22], [4.484, 0.87, 22.812], [10.05, 3.495, 12.072], [9.629, 2.648, 19.402], [8.266, 0.87, 21.425], [8.204, 9.667, 17.971], [3.337, 2.622, 23.229], [3.337, 6.124, 23.233], [4.639, 1.328, 17.042], [6.893, 8.2, 14.834], [2.174, 10.109, 11.194], [1.519, 7.587, 17.608], [0.243, 7.657, 15.338], [7.315, 2.417, 15.868], [0.675, 3.895, 15.858], [0.778, 3.707, 10.164], [8.061, 4.284, 14.492], [9.478, 0.873, 17.584], [4.07, 7.696, 17.492], [6.49, 4.548, 12.55], [4.034, 3.479, 11.804], [2.456, 5.315, 11.121], [6.35, 0.959, 16.062], [2.132, 9.31, 15.73], [1.906, 0.901, 14.789], [10.21, 2.588, 14.575]]}, "run_times": ["melt and quench of 2 cells with the learned potential PET-MAD, 64 runs (162 atoms): 2,042 to 5,028 s each on 4 vCPUs (AMD EPYC, Intel Xeon).", "r²SCAN relaxation, 128 runs (162 atoms): 118 to 1,230 s each on 16 vCPUs (AMD EPYC, Intel Xeon).", "HSE06 single point, 4 runs (162 atoms): 370 to 527 s each on 16 vCPUs (AMD EPYC)."]}